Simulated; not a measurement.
{"formula": "YFe3", "space_group": "R-3m", "property": "relaxed structure and ground state", "method": {"name": "B3LYP", "program": "dft", "in_general": "The crystal is relaxed with density functional theory in a plane-wave PAW code, using B3LYP, a hybrid functional that was fitted to molecules, with a fifth of exact exchange, with spin. DFT starts from a learned potential's guess (PET-MAD or PET-OMat) where that lies near the starting structure, and from the starting structure too where the guess goes far. A few collinear magnetic orders are tried wherever a moment survives, and the relaxation keeps the starting symmetry unless such an order lowers it. All this is at 0 K, for perfectly ordered crystals, without zero-point energy, spin–orbit coupling, a Hubbard U or long-range dispersion forces. Here r²SCAN relaxes each crystal first and searches its magnetic orders. B3LYP then relaxes it again on a coarser k-mesh, and its energy is corrected to the usual mesh by the change that r²SCAN shows between the two. In HSE06, where we tested it, that leaves an error of about 2 meV per atom in an insulator, and up to 20 in a metal. Where both functionals give a crystal no moments and a gap of over 0.15 eV, and r²SCAN shows that the coarser mesh displaces its structure, that is corrected in the same way.", "caveats": ["In a magnetic alloy or element, B3LYP has several states of the d orbitals, and one of lower symmetry may lie below this one. In our tests in HSE06 one did in four of eight such metals, by 0.04 to 0.21 eV per atom."]}, "notes": ["In a magnetic alloy or element, B3LYP has several states of the d orbitals, and one of lower symmetry may lie below this one. In our tests in HSE06 one did in four of eight such metals, by 0.04 to 0.21 eV per atom.", "B3LYP began from r²SCAN's result, and ran on a coarser k-mesh. Its energy is corrected to the usual mesh by the change that r²SCAN shows between the two, which in a metal leaves it uncertain by 5 to 20 meV per atom."], "values": {"volume_Å3_per_atom": 16.62, "density_g_per_cm3": 6.41, "formation_energy_eV_per_atom": -0.011, "band_gap_eV": 0.0, "magnetic_order": "ferrimagnetic", "net_spin_moment_μB_per_formula_unit": 6.63, "largest_atomic_spin_moment_μB": 2.85}, "structure": {"cell": {"a": 5.297, "c": 24.619}, "sites": [["Y", "3a", 0, 0, 0], ["Y", "6c", 0, 0, 0.1421], ["Fe", "3b", 0, 0, 0.5], ["Fe", "6c", 0, 0, 0.332], ["Fe", "18h", 0.1647, 0.8353, 0.4133]], "relaxed_in": "B3LYP", "starting_structure": "a calculated one from the Materials Project", "before_relaxation": {"space_group": "R-3m", "cell": {"a": 5.147, "c": 24.315}, "sites": [["Y", "3a", 0, 0, 0], ["Y", "6c", 0, 0, 0.142], ["Fe", "3b", 0, 0, 0.5], ["Fe", "6c", 0, 0, 0.3326], ["Fe", "18h", 0.166, 0.834, 0.4143]]}}, "notes_on_the_results": {"notes": ["Relaxed YFe₃: space group R-3m, 12 atoms in the primitive cell, 16.62 Å³ per atom, 6.41 g/cm³", "Neighbours: Y1 has 18 Fe (6 at 3.06 and 12 at 3.30 Å) and 2 Y at 3.50 Å. Y2 has 12 Fe (6 at 3.06, 3 at 3.12 and 3 at 3.15 Å) and 4 Y (3 at 3.29 and 1 at 3.50 Å). Fe1 has 6 Fe at 2.62 Å and 6 Y at 3.12 Å [icosahedron]. Fe2 has 9 Fe (3 at 2.48, 3 at 2.51 and 3 at 3.06 Å) and 3 Y at 3.06 Å. Fe3 has 7 Fe at 2.48 to 2.68 Å and 5 Y (2 at 3.06, 1 at 3.15 and 2 at 3.30 Å) [icosahedron].", "Formation energy: −0.011 eV per atom, from hcp Y (space group P6_3/mmc, antiferromagnetic in the lowest state that our search found in B3LYP, unlike the real metal) and ferromagnetic bcc Fe (space group Im-3m).", "Magnetism: ferrimagnetic, with a net moment of 6.63 μB per formula unit (μ₀M = 1.162 T). The moments within atomic spheres, whose radii are about 0.4 of each atom's shortest bond and so grow with it, are Y1 −0.48, Y2 −0.62, Fe1 2.74, Fe2 2.80, Fe3 2.85 μB. This order is the lowest that a search in r²SCAN found from 15 collinear starts. In r²SCAN itself, the best order whose large Fe spins aren't parallel lies 92 meV per Fe above the state whose large Fe spins are parallel.", "r²SCAN had relaxed the crystal to 15.77 Å³ per atom.", "Band gap (B3LYP): none, so it is a metal."]}, "run_times": {"this_calculation": ["r²SCAN single point, 2 runs (12 atoms, spin-polarised): 22 s (196 k-points, light settings) and 24 s (64 k-points) on 4 vCPUs.", "r²SCAN relaxation, 4 runs (12 atoms, spin-polarised): from 15 s (196 k-points, 5 steps) to 19 s (500 k-points, 4 steps) on 16 vCPUs (AMD EPYC), summing to 69 s.", "r²SCAN relaxation (24 atoms, 98 k-points, spin-polarised, 6 steps): 4 s on one H100 GPU.", "r²SCAN single point, 15 runs: from 7 s (12 atoms, 64 k-points, spin-polarised) to 2.3 min (24 atoms, 100 k-points, spin-polarised, light settings) on 4 vCPUs, summing to 12 min.", "r²SCAN single point, 4 runs (spin-polarised): from 9 s (12 atoms, 500 k-points) to 15 s (12 atoms, 196 k-points, light settings) on 16 vCPUs, summing to 47 s.", "r²SCAN single point (24 atoms, 256 k-points, spin-polarised): 3 s on one H100 GPU.", "B3LYP single point, 4 runs (12 atoms, 64 k-points, spin-polarised): 2.6 to 16 min each on 16 vCPUs, summing to 37 min.", "B3LYP relaxation (12 atoms, 64 k-points, spin-polarised, 6 steps): 15 min on 16 vCPUs (AMD EPYC).", "Together these used 15 vCPU-hours and 8 s of an H100."]}}